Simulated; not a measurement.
{"formula": "CaF2", "space_group": "P4_2/mnm", "property": "refractive index and optical absorption", "method": {"name": "r²SCAN by independent particles, moved to HSE06's gap, without excitons, local fields, phonons or spin–orbit coupling", "program": "dft", "known_error": "In our tests on 54 crystals with direct gaps over 1.2 eV, it missed the refractive index measured below the gap by 3% on average, while Abbe numbers were about a quarter too high, and absorption near the edge was often only half the measured."}, "notes": ["The onsets rest on HSE06's gap, which is too narrow in such halides, and leave out excitons, which lower a real edge and so take back part of that error. In our tests on five, that gap lay from 1.5 eV under the measured edge of absorption to 0.3 above it.", "The remaining notes are on the crystal's structure and ground state.", "The gap of a halide in r²SCAN is typically 25 to 35% too narrow, by our tests."], "structure": {"cell": {"a": 5.165, "c": 3.561}, "sites": [["Ca", "2a", 0, 0, 0], ["F", "4f", 0.3075, 0.3075, 0]], "relaxed_in": "r²SCAN", "starting_structure": "a calculated one from the Open Quantum Materials Database"}, "values": {"refractive_index_at_long_wavelengths": 1.41, "electronic_permittivity": 1.98, "refractive_index_at_589_nm": 1.41, "refractive_index_at_589_nm_by_polarisation": {"across c": 1.41, "along c": 1.43}, "birefringence_at_long_wavelengths": 0.024, "birefringence_at_589_nm": 0.025, "abbe_number": 100, "onset_of_direct_absorption_at_1_per_μm_eV": 9.16, "onset_above_band_gap_eV": 0.18, "onset_of_direct_absorption_at_10_per_μm_eV": 9.8, "direct_absorption_at_589_nm_per_μm": 0, "efficiency_of_an_ideal_solar_cell_0.5_μm_thick_by_direct_absorption_percent": 0.0}, "measured": ["Measured on CaF2 (Fm-3m): electronic permittivity 2.05.", "Measured on CaF2 (fluorite, Fm-3m): electronic permittivity 2.05 (300 K, FT-IR reflectivity and transmittance with Lorentz fit).", "Measured on CaF2 (Fm-3m): electronic permittivity 2.036 (extrapolated from visible refractive index, refractive index dispersion).", "Measured on CaF2 (fluorite, Fm-3m): refractive index 1.434 (visible light).", "Measured on CaF2 (Fm-3m): refractive index 1.43 (mean index).", "Measured on CaF2 (Fm-3m): refractive index 1.41 (at 4000 nm).", "Measured on CaF2 (Fm-3m): refractive index 1.4 (at 4000 nm).", "Measured on CaF2 (fluorite, Fm-3m): refractive index 1.43 (at 1000 nm).", "Measured on CaF2 (Fm-3m): refractive index 1.42 (at 2000 nm, 298 K).", "Measured on CaF2 (phase not stated): refractive index 1.434 (polycrystal, at 587.6 nm, hot-pressed, Irtran 3).", "Measured on CaF2 (Fm-3m): refractive index 1.434 (at 589 nm).", "Measured on CaF2 (Fm-3m): size of the birefringence 0.0025 (evaporated film, from columnar microstructure, optic axis normal to film)."], "ground_state": {"method": "r²SCAN", "program": "dft", "energy_above_hull_meV_per_atom": 83, "magnetic_order": "none"}, "notes_on_the_results": {"notes": ["Every transition is moved up by 1.38 eV, which makes the least direct gap 8.98 eV, as in HSE06. That is also its band gap.", "The transition across r²SCAN's least direct gap, at Γ, is forbidden or nearly so: its Kane energy 2|p|²/m is under 0.01 eV. The first transition at that point whose mean Kane energy is 1 eV or more lies 0.16 eV higher.", "Some polarisation reaches 1 per μm at 9.15 eV, and at 9.32 eV all of them do, a spread of 0.17 eV. By axis, it is first reached at 9.15 eV across c and 9.32 eV along c.", "Up to 16 eV, the mean ε₂, smoothed, has peaks of 3.3 at 11.9 eV and 2.5 at 13.8 eV.", "The remaining notes are on the crystal's structure and ground state.", "The crystal's relaxation began in space group Pnnm with 6 atoms in the primitive cell, and ended within 0.03 Å of the higher symmetry of space group P4_2/mnm.", "The crystal lies 83 meV per atom above another structure of this formula, a measured one (COD 2300449) in space group Fm-3m."]}, "run_times": {"this_property": ["HSE06 single point with band energies (6 atoms, 54 k-points, bands at 6 k-points): 8 s on 16 vCPUs (AMD EPYC).", "r²SCAN single point with independent-particle optics, 2 runs (6 atoms, 160 k-points): 7 s (1 k-point for the optics, 27 empty bands) and 85 s (35 empty bands) on 4 vCPUs (AMD EPYC).", "Together these used 8.3 vCPU-minutes."]}}